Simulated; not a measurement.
{"formula": "KIn2CrF6", "space_group": "Pnnm", "property": "band gap", "method": {"name": "HSE06, without phonons or spin–orbit coupling", "program": "dft", "known_error": "In our tests on 44 magnetic insulators of 3d metals, HSE06 missed the measured gap, mostly an edge of absorption, by 0.7 eV on average, and was usually too wide."}, "notes": ["Excitations within a partly filled d shell can absorb light far below this gap.", "HSE06 with spin–orbit coupling isn't set up here for magnets.", "Spin–orbit coupling, which is left out, may change this gap.", "The remaining notes are on the crystal's structure and ground state.", "r²SCAN+U can choose the wrong magnetic order, or give one to a crystal that really has none."], "caution": "The crystal's structure or ground state is in some doubt; see the notes after the results.", "values": {"band_gap_eV": 3.7, "gap_type": "direct", "valence_top_at": "Γ", "conduction_bottom_at": "Γ", "least_direct_gap_eV": 3.7, "band_gap_with_spin_orbit_eV": null, "sizes_of_the_largest_moments_within_atomic_spheres_μB": {"Cr": 2.44}}, "structure": {"cell": {"a": 6.921, "b": 8.854, "c": 5.784}, "sites": [["K", "2a", 0, 0, 0], ["In", "4g", 0.4313, 0.2348, 0], ["Cr", "2c", 0, 0.5, 0], ["F", "4g", 0.0827, 0.2925, 0], ["F", "8h", 0.1821, 0.5447, 0.2423]], "relaxed_in": "r²SCAN+U (U = 1 eV on Cr)", "starting_structure": "a calculated one from the Alexandria database"}, "ground_state": {"method": "r²SCAN+U", "program": "dft", "energy_above_hull_meV_per_atom": 36, "band_gap_eV": 2.82, "magnetic_order": "ferromagnetic", "kind_of_order_is_decided_in_this_method": false}, "notes_on_the_results": {"notes": ["Both edges belong to the majority spin.", "The remaining notes are on the crystal's structure and ground state.", "The crystal's relaxation began in space group P2_1/c with 20 atoms in the primitive cell, and ended within 0.03 Å of the higher symmetry of space group Pnnm.", "The magnetic order is undecided, since the lowest states are too close to rank with confidence."]}, "run_times": {"this_property": ["HSE06 single point with band energies (20 atoms, 24 k-points, bands at 6 k-points, spin-polarised): 2.9 min on 16 vCPUs (Intel Xeon)."]}}